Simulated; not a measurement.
{"material": "amorphous Hf₀.₉Ca₀.₁O₁.₉ on InAlAs₂", "family": "amorphous insulators on silicon, germanium and other cubic channels", "design": {"channel": "InAlAs2", "host": "Hf", "guest": "Ca", "share": 0.1, "nitrogen": 0}, "what": "one cell of amorphous Hf₀.₉Ca₀.₁O₁.₉", "formula": "Ca3Hf31O65", "method": "Quenched from the melt with the learned potential PET-MAD, which also gave the vibrations, and relaxed with its cell in r²SCAN (our DFT code). The gap with vibrations is from one snapshot, so its difference from the gap at rest is noisy. A gap is at Γ. It passes over one filled level for every 20 anions, and up to as many empty ones that are spread over fewer than ten atoms. The optical permittivity is from r²SCAN in VASP.", "check_against_measurements": {"summary": "This method failed its check, against internal photoemission from one group on 12 channels and photoemission from seven groups on silicon. Between channels, a change in the insulator's conduction edge over the channel's valence edge was 0.68 eV off (root mean square), where 0.5 was allowed and predicting no change gives 0.70. A change of insulator was 0.69 eV off for electrons, against 0.64, and 0.87 for holes, against 0.92. Without silica, both were about twice as far off as predicting no change. Against internal photoemission, the conduction edges of insulators other than silica lay 0.5 eV too low on silicon, on average, and 0.5 eV too high on germanium. Barriers for holes were 0.7 eV too high on average, and Al₂O₃'s and HfO₂'s on silicon 0.9 to 2.3 eV too high. Nine of the alloy channels weren't compared, SiGe among them. The channel's gap, which the barrier for electrons subtracts, is unchecked, as are the density, the permittivity and the bonds.", "properties": {}}, "caveats": ["By our own rule, a cell is partly crystallised if its cations' strongest Bragg peak is over half a perfect crystal's. Glassy ones have 0.15 to 0.4 of it, and some lie between.", "The hybrid's gaps of these glasses can miss those of real films by about 2 eV either way. Silica's is 9.9 eV against a measured 8.9 (Afanas'ev and Stesmans, 2000)."], "quench_ps": 14.1, "partly_crystallised": false, "density_g_cm3": 8.757, "optical_permittivity_zz": 4.132, "gap_ev": {"r2scan": 4.69, "hse06": 5.815, "dielectric_dependent_pbe0": 6.504, "dielectric_dependent_pbe0_with_vibrations": 6.082}, "cations": {"Ca": {"anions_around": 6.0, "median_bond_angstrom": 2.398}, "Hf": {"anions_around": 6.484, "median_bond_angstrom": 2.104}}, "largest_force_left_ev_angstrom": 0.022, "structure_from_learned_potential": {"lattice_angstrom": [[10.838, 0.0, 0.0], [0.0, 10.838, 0.0], [0.0, 0.0, 10.838]], "sites_fractional": [["Ca", 0.6925, 0.4061, 0.6194], ["O", 0.7812, 0.7347, 0.2027], ["O", 0.6719, 0.2376, 0.9135], ["O", 0.6187, 0.6451, 0.6602], ["Hf", 0.2566, 0.5787, 0.2994], ["Hf", 0.2399, 0.3345, 0.0255], ["Hf", 0.0003, 0.4009, 0.4279], ["Hf", 0.9938, 0.6289, 0.6808], ["O", 0.352, 0.5561, 0.5675], ["O", 0.3452, 0.4597, 0.9438], ["O", 0.4825, 0.2401, 0.415], ["Hf", 0.8182, 0.6381, 0.3762], ["O", 0.8118, 0.016, 0.7481], ["O", 0.8852, 0.2921, 0.7694], ["O", 0.3914, 0.4439, 0.3061], ["Hf", 0.849, 0.909, 0.2149], ["Hf", 0.3564, 0.3716, 0.4985], ["O", 0.6695, 0.5417, 0.2735], ["Hf", 0.3984, 0.0706, 0.0342], ["O", 0.8274, 0.5339, 0.0485], ["O", 0.0808, 0.0553, 0.0028], ["O", 0.1819, 0.4703, 0.422], ["O", 0.8982, 0.5532, 0.8197], ["O", 0.4092, 0.6961, 0.3489], ["Hf", 0.3504, 0.1126, 0.3072], ["Hf", 0.673, 0.1818, 0.1052], ["O", 0.3236, 0.962, 0.1673], ["O", 0.4524, 0.342, 0.6786], ["Hf", 0.0642, 0.3037, 0.7214], ["Hf", 0.9909, 0.4715, 0.1343], ["Ca", 0.2542, 0.6428, 0.959], ["O", 0.8367, 0.2958, 0.0725], ["O", 0.1659, 0.7612, 0.2608], ["O", 0.5287, 0.5874, 0.9765], ["Hf", 0.1386, 0.9034, 0.1308], ["Hf", 0.8716, 0.1045, 0.5988], ["O", 0.1618, 0.6119, 0.7723], ["Hf", 0.9824, 0.1725, 0.1206], ["O", 0.9573, 0.8419, 0.0743], ["O", 0.9807, 0.8003, 0.8046], ["Hf", 0.2712, 0.6974, 0.6591], ["O", 0.5403, 0.7713, 0.1389], ["O", 0.4795, 0.9992, 0.3929], ["O", 0.4128, 0.2383, 0.9406], ["O", 0.267, 0.1895, 0.1371], ["Hf", 0.8131, 0.3905, 0.9068], ["Hf", 0.5097, 0.6416, 0.5056], ["O", 0.6468, 0.7493, 0.423], ["O", 0.8287, 0.4613, 0.455], ["O", 0.3934, 0.7385, 0.8122], ["O", 0.3217, 0.0734, 0.6206], ["O", 0.763, 0.9955, 0.4951], ["Hf", 0.1075, 0.9487, 0.8386], ["O", 0.1856, 0.8383, 0.9692], ["O", 0.6973, 0.2387, 0.2888], ["Hf", 0.658, 0.6328, 0.1069], ["Hf", 0.5698, 0.3854, 0.2992], ["O", 0.5816, 0.0315, 0.0017], ["O", 0.1983, 0.4845, 0.1504], ["O", 0.2204, 0.9895, 0.3977], ["O", 0.2276, 0.2883, 0.6187], ["O", 0.9194, 0.8121, 0.3625], ["O", 0.218, 0.8761, 0.7079], ["O", 0.825, 0.069, 0.1018], ["O", 0.9764, 0.557, 0.2996], ["O", 0.1991, 0.2854, 0.847], ["Hf", 0.4064, 0.931, 0.718], ["O", 0.0171, 0.0121, 0.2392], ["Hf", 0.5764, 0.6957, 0.8301], ["Ca", 0.7399, 0.8321, 0.6146], ["O", 0.0029, 0.2364, 0.5327], ["Hf", 0.5344, 0.842, 0.3017], ["O", 0.0513, 0.6078, 0.025], ["Hf", 0.6564, 0.0592, 0.8339], ["O", 0.4232, 0.8011, 0.5815], ["O", 0.5538, 0.4616, 0.4757], ["O", 0.724, 0.7304, 0.9438], ["Hf", 0.3514, 0.2116, 0.7509], ["O", 0.2453, 0.2286, 0.4027], ["O", 0.0707, 0.1073, 0.7217], ["Hf", 0.5188, 0.3993, 0.9322], ["O", 0.4959, 0.1529, 0.1824], ["O", 0.0022, 0.308, 0.2605], ["O", 0.5906, 0.88, 0.7782], ["O", 0.0138, 0.9895, 0.5232], ["O", 0.7251, 0.2121, 0.5533], ["O", 0.6622, 0.462, 0.829], ["O", 0.8656, 0.6808, 0.5583], ["Hf", 0.9122, 0.7027, 0.9546], ["O", 0.5853, 0.3752, 0.1032], ["O", 0.5149, 0.0968, 0.7328], ["Hf", 0.163, 0.1126, 0.5306], ["O", 0.1243, 0.7165, 0.54], ["O", 0.6777, 0.9734, 0.2691], ["Hf", 0.0881, 0.8514, 0.4197], ["O", 0.3182, 0.0254, 0.8673], ["O", 0.0519, 0.3295, 0.0194], ["Hf", 0.6384, 0.1107, 0.4131], ["O", 0.028, 0.4583, 0.6176]]}, "structure_after_r2scan": {"lattice_angstrom": [[10.842, 0.131, -0.164], [0.131, 10.639, 0.055], [-0.164, 0.055, 11.008]], "sites_fractional": [["Ca", 0.7083, 0.4162, 0.6197], ["O", 0.7862, 0.7326, 0.1963], ["O", 0.6682, 0.236, 0.9188], ["O", 0.6223, 0.6427, 0.6533], ["Hf", 0.2516, 0.5756, 0.3007], ["Hf", 0.2354, 0.329, 0.0272], ["Hf", 0.9991, 0.4017, 0.4249], ["Hf", 0.9932, 0.6359, 0.6798], ["O", 0.3524, 0.5606, 0.5511], ["O", 0.3462, 0.4578, 0.9676], ["O", 0.4842, 0.2414, 0.4143], ["Hf", 0.8135, 0.6438, 0.3742], ["O", 0.806, 0.017, 0.7472], ["O", 0.8827, 0.2952, 0.7682], ["O", 0.3912, 0.4459, 0.3089], ["Hf", 0.8457, 0.9076, 0.2104], ["Hf", 0.3579, 0.3705, 0.5024], ["O", 0.6669, 0.5459, 0.2705], ["Hf", 0.4, 0.0618, 0.0399], ["O", 0.8324, 0.5331, 0.0439], ["O", 0.0782, 0.0537, 0.0034], ["O", 0.1786, 0.4703, 0.4233], ["O", 0.9002, 0.5556, 0.8157], ["O", 0.4042, 0.7015, 0.3407], ["Hf", 0.352, 0.1161, 0.3106], ["Hf", 0.6725, 0.1736, 0.1151], ["O", 0.347, 0.9486, 0.1836], ["O", 0.4453, 0.3433, 0.6804], ["Hf", 0.061, 0.3105, 0.7188], ["Hf", 0.9949, 0.4726, 0.1374], ["Ca", 0.2576, 0.6433, 0.9454], ["O", 0.8322, 0.2915, 0.075], ["O", 0.1622, 0.7603, 0.263], ["O", 0.53, 0.5868, 0.9753], ["Hf", 0.1356, 0.898, 0.1309], ["Hf", 0.8718, 0.1045, 0.6024], ["O", 0.1685, 0.6026, 0.7615], ["Hf", 0.9815, 0.1709, 0.1206], ["O", 0.9631, 0.8369, 0.0763], ["O", 0.99, 0.8012, 0.8087], ["Hf", 0.2715, 0.6951, 0.6519], ["O", 0.5471, 0.7755, 0.1314], ["O", 0.4855, 0.0012, 0.3963], ["O", 0.408, 0.2343, 0.9461], ["O", 0.259, 0.1763, 0.1384], ["Hf", 0.8136, 0.3864, 0.9098], ["Hf", 0.5111, 0.6479, 0.4998], ["O", 0.6392, 0.7553, 0.4134], ["O", 0.8271, 0.4647, 0.4486], ["O", 0.3996, 0.7275, 0.8039], ["O", 0.3209, 0.0734, 0.6264], ["O", 0.7693, 0.9941, 0.4945], ["Hf", 0.1169, 0.953, 0.8409], ["O", 0.1989, 0.8407, 0.9771], ["O", 0.6991, 0.2401, 0.291], ["Hf", 0.6613, 0.6318, 0.1036], ["Hf", 0.571, 0.3892, 0.3032], ["O", 0.5795, 0.0263, 0.0064], ["O", 0.1924, 0.472, 0.1599], ["O", 0.2215, 0.9925, 0.3985], ["O", 0.2231, 0.2906, 0.6204], ["O", 0.9142, 0.8162, 0.3627], ["O", 0.2207, 0.8727, 0.713], ["O", 0.8278, 0.0628, 0.0913], ["O", 0.9729, 0.559, 0.2983], ["O", 0.1959, 0.295, 0.8475], ["Hf", 0.4075, 0.9265, 0.7224], ["O", 0.0169, 0.0075, 0.2408], ["Hf", 0.5841, 0.682, 0.8257], ["Ca", 0.7278, 0.834, 0.611], ["O", 1.0, 0.2385, 0.5338], ["Hf", 0.5087, 0.8461, 0.2856], ["O", 0.0574, 0.6039, 0.0206], ["Hf", 0.6568, 0.054, 0.8424], ["O", 0.4213, 0.8035, 0.5803], ["O", 0.56, 0.4639, 0.4762], ["O", 0.7263, 0.7303, 0.9413], ["Hf", 0.3477, 0.213, 0.7553], ["O", 0.2473, 0.2319, 0.4076], ["O", 0.0714, 0.1094, 0.7234], ["Hf", 0.5192, 0.3949, 0.9412], ["O", 0.4906, 0.1573, 0.1816], ["O", 0.0023, 0.3056, 0.2605], ["O", 0.5919, 0.8741, 0.7802], ["O", 0.0171, 0.9926, 0.5241], ["O", 0.727, 0.2161, 0.5508], ["O", 0.6592, 0.4656, 0.8331], ["O", 0.8615, 0.6854, 0.5571], ["Hf", 0.9155, 0.7021, 0.9505], ["O", 0.587, 0.3741, 0.1081], ["O", 0.5129, 0.0966, 0.7439], ["Hf", 0.1641, 0.1152, 0.531], ["O", 0.12, 0.7241, 0.5396], ["O", 0.6786, 0.9882, 0.2582], ["Hf", 0.0839, 0.859, 0.4151], ["O", 0.3161, 0.0243, 0.8699], ["O", 0.0454, 0.3279, 0.0194], ["Hf", 0.6421, 0.1096, 0.4119], ["O", 0.0203, 0.4639, 0.6119]]}, "run_times": ["r²SCAN and HSE06 on the channel's crystal in our DFT code (8 atoms): 322 s on 16 vCPUs (Intel Xeon).", "melt, quench and vibrations of the glass with PET-MAD, 6 runs (99 atoms): 1,165 to 2,119 s each on 4 vCPUs (AMD EPYC, Intel Xeon).", "r²SCAN relaxation of the glass in our DFT code, 6 runs (99 atoms): 106 to 568 s each on 16 vCPUs (AMD EPYC, Intel Xeon).", "levels of the glass in our DFT code, once with HSE06 and twice with dielectric-dependent PBE0, 6 runs (99 atoms): 459 to 1,024 s each on 16 vCPUs (AMD EPYC, Intel Xeon).", "melt and quench of the insulator on the channel with PET-MAD, 10 runs (239 atoms): 712 to 2,001 s each on 16 vCPUs (AMD EPYC, Intel Xeon).", "r²SCAN relaxation of the stack in our DFT code, 10 runs (239 atoms): 328 to 1,523 s each on 16 vCPUs (AMD EPYC, Intel Xeon)."]}